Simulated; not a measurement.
{"formula": "Sr2CeO4", "space_group": "Pbam", "property": "relaxed structure and formation energy", "method": {"name": "r²SCAN", "program": "dft", "known_error": "On oxides and halides in our tests, it missed measured formation enthalpies by 0.07 eV per atom and volumes by 1% on average."}, "notes": ["A learned potential took the relaxation's first steps, and DFT finished it. No distortion of lower symmetry was looked for, except any that an order of spins or orbitals brings, so the crystal may be unstable against one.", "The hull is built from a list of measured and predicted phases of these elements, in the same method. Most of those were relaxed by a learned potential and then loosely by DFT, which in a few left the potential's cell as it was.", "A label such as O1 counts that element's sites, in the structure's order.", "The formation energy is relative to fcc Sr (ferromagnetic in r²SCAN, unlike the real metal; the moments lower that metal by about 8 meV per Sr atom), fcc Ce and O₂ molecules.", "Our list of phases has no other structure of this formula, so none was compared.", "The gap in r²SCAN is typically 20 to 30% too narrow, by our tests."], "structure": {"cell": {"a": 6.118, "b": 10.336, "c": 3.617}, "sites": [["Sr", "4g", 0.0637, 0.3207, 0], ["Ce", "2b", 0, 0, 0.5], ["O", "4g", 0.2267, 0.0431, 0], ["O", "4h", 0.1434, 0.8058, 0.5]], "relaxed_in": "r²SCAN", "before_relaxation": {"source": "a calculated one from the Materials Project", "space_group": "Pbam", "cell": {"a": 6.124, "b": 10.345, "c": 3.618}, "sites": [["Sr", "4g", 0.0636, 0.3207, 0], ["Ce", "2b", 0, 0, 0.5], ["O", "4g", 0.2261, 0.043, 0], ["O", "4h", 0.1433, 0.806, 0.5]]}}, "values": {"formation_energy_eV_per_atom": -3.335, "energy_above_hull_meV_per_atom": 0, "cohesive_energy_eV_per_atom": 6.04, "band_gap_eV": 2.54, "gap_is_direct": false, "least_direct_gap_eV": 2.65, "density_g_per_cm3": 5.51, "volume_Å3_per_atom": 16.34, "magnetic_order": "none", "dimensions_of_bonding": 3, "is_polar": false, "nearest_neighbours_Å": {"Ce–O": 2.19, "Sr–O": 2.5}, "neighbours": {"Sr": "7 O (6 at 2.50 to 2.63 and 1 at 3.04 Å)", "Ce": "6 O (2 at 2.19 and 4 at 2.32 Å) [CeO₆ octahedron, angles 78 to 102°]", "O1": "2 Ce at 2.32 Å and 3 Sr (1 at 2.50, 1 at 2.63 and 1 at 3.04 Å)", "O2": "1 Ce at 2.19 Å and 4 Sr (2 at 2.55 and 2 at 2.57 Å)"}, "shortest_distances_of_other_pairs_Å": {"Sr–Sr": 3.39, "Ce–Ce": 3.62, "Sr–Ce": 3.72}, "lowest_mixture_of_other_formulas": [{"formula": "SrCeO3", "space_group": "Pnma", "share_of_atoms": 0.714, "formation_energy_eV_per_atom": -3.429, "structure_is_from": "the Materials Project"}, {"formula": "SrO", "space_group": "Fm-3m", "share_of_atoms": 0.286, "formation_energy_eV_per_atom": -2.976, "structure_is_from": "the Materials Project"}], "energy_above_that_mixture_meV_per_atom": -36}, "notes_on_the_results": {"notes": ["Through its 7 O, Sr shares faces with 2 Sr, edges with 3 Sr and 4 Ce, and corners with 6 Sr and 2 Ce. Through its 6 O, Ce shares edges with 8 Sr and 2 Ce, and corners with 4 Sr.", "The relaxed crystal is itself among the listed phases, one from the Materials Project, and the Materials Project or the COD lists a sample in its space group.", "No moments survive from a start with parallel spins.", "The band gap is indirect, from the zone-boundary point k = (0, 0, 0.5) to the zone-boundary point k = (0.5, 0.5, 0). The least direct gap lies at the zone-boundary point k = (0, 0, 0.5). Here k is in the reciprocal axes of the conventional cell."]}, "run_times": {"relaxation_and_ground_state": ["r²SCAN single point (14 atoms, 48 k-points, spin-polarised): 18 s on 16 vCPUs (Intel Xeon).", "r²SCAN single point (14 atoms, 162 k-points): 52 s on 4 vCPUs (Intel Xeon Platinum 8488C).", "r²SCAN relaxation (14 atoms, 48 k-points, 6 steps): 77 s on 4 vCPUs (Intel Xeon).", "r²SCAN single point with band energies, 2 runs (14 atoms, 48 k-points): 17 s (bands at 25 k-points) and 66 s (bands at 86 k-points) on 4 vCPUs (Intel Xeon).", "Together these used 19 vCPU-minutes."]}}